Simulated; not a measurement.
{"formula": "Hf4BiSbP2", "space_group": "P-6m2", "property": "plasma frequency and Fermi velocity", "method": {"name": "r²SCAN", "program": "The DFT code and BoltzTraP2 26.3.1", "known_error": "In our tests on 28 metals, its plasma frequencies missed the measured ones by 13% in the median and were mostly too high, most of all in the magnets Fe and FeSn, at 1.7 and 2.6 times the measured."}, "notes": ["BoltzTraP2 interpolated the bands from 1736 irreducible k-points. The sums over the Fermi surface are at 300 K, without spin–orbit coupling. The plasma frequency is Drude's, unscreened. All electrons are taken to have one mean free path λ, which isn't calculated. Correlations that make electrons heavier are left out."], "values": {"plasma_frequency_eV": 2.44, "rms_fermi_velocity_1e5_m_per_s": 4.64, "resistivity_times_mean_free_path_1e-16_ohm_m2": 43.6, "lowest_plasma_frequency_eV": 2.13, "highest_plasma_frequency_eV": 2.58, "resistivity_times_mean_free_path_along_best_axis_1e-16_ohm_m2": 37.7, "resistivity_times_mean_free_path_along_worst_axis_1e-16_ohm_m2": 63.1}, "structure": {"cell": {"a": 3.82, "c": 13.222}, "sites": [["Hf", "2g", 0, 0, 0.3543], ["Hf", "2h", "1/3", "2/3", 0.1538], ["Bi", "1a", 0, 0, 0], ["Sb", "1d", "1/3", "2/3", 0.5], ["P", "2i", "2/3", "1/3", 0.2532]], "relaxed_in": "r²SCAN", "starting_structure": "a calculated one from the Open Quantum Materials Database"}, "ground_state": {"method": "r²SCAN", "program": "dft", "energy_above_hull_meV_per_atom": 0, "magnetic_order": "none"}, "notes_on_the_results": {"notes": ["The plasma frequency is 2.58 eV in the ab plane and 2.13 along c, with a root mean square of 2.44. On their own k-mesh, these sums have 0.22 states per eV and atom at the Fermi level.", "The resistivity times λ is 37.7 × 10⁻¹⁶ Ω m² in the ab plane and 63.1 along c, with a harmonic mean of 43.6."]}, "run_times": {"this_property": ["r²SCAN single point with band energies, 2 runs (8 atoms, 300 k-points): 24 s (bands at 57 k-points) and 33 s (bands at 99 k-points) on 4 vCPUs (AMD EPYC).", "r²SCAN single point with band energies, 7 runs (8 atoms, 300 k-points): from 15 s (bands at 244 k-points) to 53 s (bands at 1,736 k-points) on 16 vCPUs (AMD EPYC), summing to 3.5 min.", "BoltzTraP2, band interpolation and Boltzmann transport, 5 runs (8 atoms, 7 bands): from 3 s (244 irreducible k-points) to 29 s (1,736 irreducible k-points) on 4 vCPUs (AMD EPYC), summing to 49 s.", "Together these used 63 vCPU-minutes."]}}